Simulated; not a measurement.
{"formula": "Hf2ZrPt4Sb4", "space_group": "I-42m", "property": "self-trapping of a carrier as a small polaron", "of": {"carrier": "electron"}, "method": {"name": "r²SCAN supercell at one k-point, searched from several distortions in PBEsol, with the carrier's self-interaction avoided by taking its energy from an orbital of the distorted, neutral cell and its forces from a run with a twentieth of it", "program": "VASP 6.6.1, with our DFT code for the permittivities", "known_error": "In 34 cases in oxides and halides, of which only three were free holes, it agreed with measurement on whether a carrier traps itself."}, "notes": ["A starting distortion around a single atom was calculated for Pt and Hf, and for no other element.", "Only a few of the crystal's bonds and sites were distorted, so a trap elsewhere isn't ruled out.", "The values leave out spin–orbit coupling.", "The remaining notes are on the crystal's structure and ground state.", "The gap in r²SCAN is typically 20 to 30% too narrow, by our tests.", "With spin–orbit coupling a gap in r²SCAN is usually too narrow, so it needn't be nearer the real one than the gap without."], "structure": {"cell": {"a": 6.371, "c": 12.482}, "sites": [["Hf", "4d", 0, 0.5, 0.25], ["Zr", "2a", 0, 0, 0], ["Pt", "8i", 0.2358, 0.2358, 0.1321], ["Sb", "4c", 0, 0.5, 0], ["Sb", "4e", 0, 0, 0.2662]], "relaxed_in": "r²SCAN", "starting_structure": "a calculated one from the Open Quantum Materials Database"}, "values": {"trapping_energy_eV": 0.0}, "ground_state": {"method": "r²SCAN", "program": "our DFT code", "energy_above_hull_meV_per_atom": 0, "magnetic_order": "none"}, "notes_on_the_results": {"notes": ["The supercell has 55 atoms, and its images lie 11.8 Å apart. In that cell, at one mean-value k-point, away from Γ, VASP relaxed two starting distortions with PBEsol, in which none bound the electron, and then the likeliest of them with r²SCAN. In r²SCAN, at that k-point, the undistorted cell's lowest empty orbital is 51% on Pt, 23% on Hf, 15% on Sb and 10% on Zr, counting only what lies within spheres about the atoms, which would miss much of it if it is s-like.", "No self-trapped electron was found. From the likeliest starting structure it spread too far to count as localised in both functionals, even when the forces that it exerts on the atoms were artificially increased. So the trapping energy is given as 0. A large polaron, wider than the cell, isn't ruled out."]}, "run_times": {"this_property": ["Our DFT code, r²SCAN single point (11 atoms, 36 k-points): 18 s on 4 vCPUs (Intel Xeon).", "Our DFT code, r²SCAN DFPT Γ-point phonons, permittivity and Born charges with their ground state (11 atoms, 75 k-points, further k-points of its own for the field's response): 86 s on 16 vCPUs (AMD EPYC)."]}}